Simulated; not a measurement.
{"formula": "TaSeS", "space_group": "R3m", "property": "band gap", "method": {"name": "HSE06, without phonons or spin–orbit coupling", "program": "dft", "known_error": "In our tests HSE06 left no gap in two magnets that are measured to have one of about 1 eV or more."}, "notes": ["The calculation keeps the crystal's symmetry, so it could miss a gap that needs orbitals or charges to order, or atoms to pair.", "Spin–orbit coupling, which is left out, can open a gap in a partly filled 4d or 5d shell.", "An atomic sphere holds only a third to three quarters of a 4d or 5d ion's spin.", "The remaining notes are on the crystal's structure and ground state.", "The magnetic orders were compared without spin–orbit coupling, which is strong on Ta, and can change which is lowest."], "caution": "The crystal's structure or ground state is in some doubt; see the notes after the results.", "values": {"band_gap_eV": 0.0, "sizes_of_the_largest_moments_within_atomic_spheres_μB": {"Ta": 0.36}}, "measured": ["Measured on TaSSe (phase not stated): band gap 0 eV (a metal, no gap).", "Measured on TaSSe (1T, P-3m1): band gap 0 eV (a metal, no gap)."], "structure": {"cell": {"a": 3.39, "c": 19.016}, "sites": [["Ta", "3a", 0, 0, 0], ["Se", "3a", 0, 0, 0.2435], ["S", "3a", 0, 0, 0.4126]], "relaxed_in": "r²SCAN+rVV10", "starting_structure": "a calculated one from the Open Quantum Materials Database"}, "ground_state": {"method": "r²SCAN+rVV10", "program": "dft", "energy_above_hull_meV_per_atom": 7, "band_gap_eV": 0.0, "band_gap_with_spin_orbit_eV": 0.0, "magnetic_order": "ferromagnetic", "kind_of_order_is_decided_in_this_method": false}, "notes_on_the_results": {"notes": ["It isn't counted as a half-metal in HSE06: the minority spin has a gap of 0.81 eV, but the Fermi level lies at or beyond its upper edge.", "The remaining notes are on the crystal's structure and ground state.", "Another structure of this formula, one from our own calculations in space group Pmma, lies 5 meV per atom below the crystal.", "The magnetic order is undecided, since the lowest states are too close to rank with confidence. DFT often gives a metal weak moments that the real one lacks, so this one's may not be real."]}, "run_times": {"this_property": ["HSE06 single point with band energies, 2 runs (3 atoms, 256 k-points, bands at 5 k-points, spin-polarised): 25 to 32 s each on 16 vCPUs (AMD EPYC).", "PBEsol+U single point, 6 runs (3 atoms, 49 k-points, spin-polarised): 4 to 6 s each on 4 vCPUs (AMD EPYC), summing to 33 s.", "PBEsol+U search for the lowest filling of the orbitals (3 atoms, 49 k-points, spin-polarised, light settings): 3 s on 4 vCPUs (AMD EPYC).", "Together these used 18 vCPU-minutes."]}}